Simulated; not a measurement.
{"series": "Zn on Ti's site in different crystals", "what_changes": "the host, in order of its band gap", "about": "These values are gathered from the members' own records, and the series may have further members that aren't given here. A pair of members is compared in the methods that have both. The methods disagree on it if two put it in opposite orders, each by more than any stated margin, and it's otherwise too close to tell if one is within that margin. Signs are counted likewise. A percentage is null where the mean size is within the margin. Agreement between methods doesn't show that they're right.", "quantities": [{"quantity": "the donor level, at which it stops being positive, in eV below the conduction-band bottom", "methods_and_checks": ["Each member is one guest atom in a supercell at one k-point, corrected for the cell's size, and usually by a larger cell in r²SCAN, which in narrow gaps has four. With VASP its structures were searched for in PBEsol and relaxed in r²SCAN, with rVV10 where that is named. The hybrids HSE06 and DD-RSH-CAM, in our DFT code, start mainly from those and from each other's, and r²SCAN's levels are set against HSE06's band edges, so the three aren't independent. Spin–orbit coupling is left out. Where an element has several sites, members may be on different ones. A value that isn't settled is left out, and the members' own records have further doubts. On 104 measured levels r²SCAN was 14% of the gap off on average, which passed our mark. It missed on 3d metals on a site and in Ge. On 105 measured levels HSE06 was 13% of the gap off on average, which passed our mark. It missed on 3d metals on a site, on interstitials and in Ge. On 98 measured levels DD-RSH-CAM was 16% of the gap off on average, which passed our mark. It missed on 3d metals on a site, on interstitials, in Ge, on single acceptors, on interstitial hydrogen and on 3d metals. The tests of the method as it's run here weren't blind: the calculation, and our rules for which values count, were refined after results on those cases had been seen, though nothing was fitted to them. In earlier blind tests against measurement, all three passed our mark on hydrogen and missed it on single donors, and r²SCAN passed it on 3d metals and missed it on single acceptors. A level in the gap is never negative, so the tally of signs says nothing here."], "members": [{"member": "PbTiO3 (P4mm)", "note": "None is counted, though there may be one, in r²SCAN and DD-RSH-CAM. It isn't settled in HSE06."}, {"member": "TiO2 (P4_2/mnm)", "note": "It is (+2/0) in HSE06 and DD-RSH-CAM.", "r²SCAN": 3.04, "HSE06": 2.74, "DD-RSH-CAM": 3.11}, {"member": "BaTiO3 (P4mm)", "note": "None is counted, though there may be one, in r²SCAN. It isn't settled in HSE06 and DD-RSH-CAM. The host is probably unstable at 0 K."}, {"member": "SrTiO3 (Pm-3m)", "note": "It is (+2/−2) in r²SCAN. It is (+2/0) in HSE06 and DD-RSH-CAM. The host is probably unstable at 0 K. It was also given starting structures that our other runs suggested, which other members may have lacked.", "r²SCAN": 2.74, "HSE06": 2.63, "DD-RSH-CAM": 3.03}, {"member": "BaTiO3 (R3m)", "note": "It is (+2/0) in each method. It was also given starting structures that our other runs suggested, which other members may have lacked.", "r²SCAN": 3.39, "HSE06": 3.35, "DD-RSH-CAM": 3.78}], "agreement": {"margin": 0.05, "all methods": {"on_each_member's_sign": {"agree": 3, "disagree": 0}, "on_each_pair's_order": {"agree": 3, "disagree": 0}}, "HSE06 against r²SCAN": {"on_each_member's_sign": {"agree": 3, "disagree": 0}, "on_each_pair's_order": {"agree": 3, "disagree": 0}, "mean_difference": -0.15, "mean_absolute_difference_as_percent_of_the_mean_size": 4.9, "mean_absolute_difference_in_changes_between_members_as_percent_of_their_mean_size": 40.0}, "DD-RSH-CAM against r²SCAN": {"on_each_member's_sign": {"agree": 3, "disagree": 0}, "on_each_pair's_order": {"agree": 3, "disagree": 0}, "mean_difference": 0.25, "mean_absolute_difference_as_percent_of_the_mean_size": 8.2, "mean_absolute_difference_in_changes_between_members_as_percent_of_their_mean_size": 49.2}}}, {"quantity": "the acceptor level, at which it turns negative, in eV above the valence-band top", "methods_and_checks": ["Each member is one guest atom in a supercell at one k-point, corrected for the cell's size, and usually by a larger cell in r²SCAN, which in narrow gaps has four. With VASP its structures were searched for in PBEsol and relaxed in r²SCAN, with rVV10 where that is named. The hybrids HSE06 and DD-RSH-CAM, in our DFT code, start mainly from those and from each other's, and r²SCAN's levels are set against HSE06's band edges, so the three aren't independent. Spin–orbit coupling is left out. Where an element has several sites, members may be on different ones. A value that isn't settled is left out, and the members' own records have further doubts. On 104 measured levels r²SCAN was 14% of the gap off on average, which passed our mark. It missed on 3d metals on a site and in Ge. On 105 measured levels HSE06 was 13% of the gap off on average, which passed our mark. It missed on 3d metals on a site, on interstitials and in Ge. On 98 measured levels DD-RSH-CAM was 16% of the gap off on average, which passed our mark. It missed on 3d metals on a site, on interstitials, in Ge, on single acceptors, on interstitial hydrogen and on 3d metals. The tests of the method as it's run here weren't blind: the calculation, and our rules for which values count, were refined after results on those cases had been seen, though nothing was fitted to them. In earlier blind tests against measurement, all three passed our mark on hydrogen and missed it on single donors, and r²SCAN passed it on 3d metals and missed it on single acceptors. A level in the gap is never negative, so the tally of signs says nothing here."], "members": [{"member": "PbTiO3 (P4mm)", "note": "It isn't settled in r²SCAN and HSE06.", "DD-RSH-CAM": 0.46}, {"member": "TiO2 (P4_2/mnm)", "note": "It is (0/−2) in each method.", "r²SCAN": 0.42, "HSE06": 0.69, "DD-RSH-CAM": 1.02}, {"member": "BaTiO3 (P4mm)", "note": "It is (0/−2) in r²SCAN. It isn't settled in HSE06 and DD-RSH-CAM. The host is probably unstable at 0 K.", "r²SCAN": 0.43}, {"member": "SrTiO3 (Pm-3m)", "note": "It is (+2/−2) in r²SCAN. It is (0/−2) in HSE06 and DD-RSH-CAM. The host is probably unstable at 0 K. It was also given starting structures that our other runs suggested, which other members may have lacked.", "r²SCAN": 0.59, "HSE06": 0.72, "DD-RSH-CAM": 1.24}, {"member": "BaTiO3 (R3m)", "note": "It is (0/−2) in each method. It was also given starting structures that our other runs suggested, which other members may have lacked.", "r²SCAN": 0.7, "HSE06": 0.96, "DD-RSH-CAM": 1.57}], "agreement": {"margin": 0.05, "all methods": {"on_each_member's_sign": {"agree": 3, "disagree": 0}, "on_each_pair's_order": {"agree": 2, "disagree": 0, "too_close_to_tell": 1}}, "r²SCAN against DD-RSH-CAM": {"on_each_member's_sign": {"agree": 3, "disagree": 0}, "on_each_pair's_order": {"agree": 3, "disagree": 0}, "mean_difference": -0.707, "mean_absolute_difference_as_percent_of_the_mean_size": 55.4, "mean_absolute_difference_in_changes_between_members_as_percent_of_their_mean_size": 49.1}, "HSE06 against DD-RSH-CAM": {"on_each_member's_sign": {"agree": 3, "disagree": 0}, "on_each_pair's_order": {"agree": 2, "disagree": 0, "too_close_to_tell": 1}, "mean_difference": -0.487, "mean_absolute_difference_as_percent_of_the_mean_size": 38.1, "mean_absolute_difference_in_changes_between_members_as_percent_of_their_mean_size": 50.9}}}, {"quantity": "formation energy from the elements at 0 K, with the Fermi level in mid-gap, in eV", "methods_and_checks": ["The guest comes from its element at 0 K, and any atom that it replaces returns to its own, so no compound limits their chemical potentials. The Fermi level is in the middle of HSE06's gap, and each method has its own lowest charge there. The elements have r²SCAN's structures and magnetic orders in each method, but for weak moments and moves worth under 0.05 eV, and any change that r²SCAN found in a larger supercell is added in each. Unless it's noted otherwise, the r²SCAN and rev-vdW-DF2 values are VASP's, shifted by our DFT code's difference from it on single points in r²SCAN. The HSE06 value comes from the same code and supercells as its levels, with no dispersion forces. The rev-vdW-DF2 value comes from single points in VASP on r²SCAN's structures and spins, at each charge within 0.5 eV of the lowest in r²SCAN. HSE06's and rev-vdW-DF2's formation energies haven't been checked against measurements."], "members": [{"member": "PbTiO3 (P4mm)", "note": "HSE06's value rests on elemental Ti, and a hybrid is poorly suited to a metal with partly filled d bands.", "r²SCAN": 5.64, "HSE06": 5.73, "rev-vdW-DF2": 5.38}, {"member": "TiO2 (P4_2/mnm)", "note": "HSE06's value rests on elemental Ti, and a hybrid is poorly suited to a metal with partly filled d bands.", "r²SCAN": 6.35, "HSE06": 6.55, "rev-vdW-DF2": 6.04}, {"member": "BaTiO3 (P4mm)", "note": "The host is probably unstable at 0 K.", "r²SCAN": 6.67, "rev-vdW-DF2": 6.45}, {"member": "SrTiO3 (Pm-3m)", "note": "HSE06's value rests on elemental Ti, and a hybrid is poorly suited to a metal with partly filled d bands. The host is probably unstable at 0 K. It was also given starting structures that our other runs suggested, which other members may have lacked.", "r²SCAN": 7.09, "HSE06": 7.09, "rev-vdW-DF2": 6.81}, {"member": "TiO2 (I4_1/amd)", "r²SCAN": 7.68, "rev-vdW-DF2": 7.38}, {"member": "BaTiO3 (R3m)", "note": "HSE06's value rests on elemental Ti, and a hybrid is poorly suited to a metal with partly filled d bands. It was also given starting structures that our other runs suggested, which other members may have lacked.", "r²SCAN": 6.62, "HSE06": 6.49, "rev-vdW-DF2": 6.38}], "agreement": {"margin": 0.1, "all methods": {"on_each_member's_sign": {"agree": 6, "disagree": 0}, "on_each_pair's_order": {"agree": 13, "disagree": 0, "too_close_to_tell": 2}}, "rev-vdW-DF2 against r²SCAN": {"on_each_member's_sign": {"agree": 6, "disagree": 0}, "on_each_pair's_order": {"agree": 14, "disagree": 0, "too_close_to_tell": 1}, "mean_difference": -0.268, "mean_absolute_difference_as_percent_of_the_mean_size": 4.0, "mean_absolute_difference_in_changes_between_members_as_percent_of_their_mean_size": 5.2}, "HSE06 against r²SCAN": {"on_each_member's_sign": {"agree": 4, "disagree": 0}, "on_each_pair's_order": {"agree": 5, "disagree": 0, "too_close_to_tell": 1}, "mean_difference": 0.04, "mean_absolute_difference_as_percent_of_the_mean_size": 1.6, "mean_absolute_difference_in_changes_between_members_as_percent_of_their_mean_size": 23.4}}}]}